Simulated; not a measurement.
{"formula": "CoNi", "space_group": "Pnma", "property": "magnetic moments under pressure", "method": {"name": "r²SCAN, from cells of slightly less and more volume with the shape and atoms relaxed, at 0 K", "program": "dft", "known_error": "In our tests of r²SCAN on three strongly magnetic metals, the net moment's fall with pressure was within 12% of the measured one in two of them, but three times too small in YFe₂, and in 29 crystals whose d ln m/d ln V was 1 or more, another meta-GGA found no magnetic order in half, and typically differed by a factor of two in the rest."}, "notes": ["The remaining notes are on the crystal's structure and ground state.", "r²SCAN puts the magnetic metals Cr, Fe and Co too low in energy beside many of their compounds, so one that has been made can seem unstable, most of all where that element is among its competing phases.", "r²SCAN can give a metal moments that are too large, or that the real one lacks, and can choose the wrong order."], "structure": {"cell": {"a": 4.211, "b": 4.005, "c": 5.031}, "sites": [["Co", "4c", 0.0719, 0.25, 0.1241], ["Ni", "4c", 0.0726, 0.25, 0.625]], "relaxed_in": "r²SCAN", "starting_structure": "a calculated one from the Alexandria database"}, "values": {"log_moment_slope_with_log_volume": 0.45, "hydrostatic_bulk_modulus_GPa": 224}, "ground_state": {"method": "r²SCAN", "program": "dft", "energy_above_hull_meV_per_atom": 7, "magnetic_order": "ferromagnetic"}, "notes_on_the_results": {"notes": ["With 2% less and more volume (steps of 0.02 in ln V), and the shape and atoms relaxed, in the same magnetic order, the pressure changes by +4.70 and −4.27 GPa, which is a bulk modulus of 224 GPa. Each 1% of volume changes a by 0.31%, b by 0.33% and c by 0.36%.", "The integral of the spin density's size, which is 1.55 μB per atom, changes by −0.92% when squeezed and by +0.87% when stretched, so d ln m/d ln V is 0.45. The net moment changes by −0.018 and +0.016 μB per formula unit.", "The remaining notes are on the crystal's structure and ground state.", "The crystal lies 7 meV per atom above another structure of this formula, one from our own calculations in space group Pmma."]}, "run_times": {"this_property": ["r²SCAN relaxation in a fixed cell, 8 runs (8 atoms, 1,008 k-points, spin-polarised): from 17 s (1 step) to 40 s (3 steps) on 16 vCPUs, summing to 3.6 min."]}}